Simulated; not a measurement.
{"formula": "MnAsSe", "space_group": "P2_1/c", "property": "electric field gradients and quadrupole couplings", "method": {"name": "r²SCAN", "program": "dft", "known_error": "In our tests on 74 crystals, none a known magnet or with a U, 83 quadrupole couplings lay typically 10% from the measured ones, but small ones can be far off, and in four salts with nearly degenerate d orbitals Fe's Mössbauer splittings were mostly 1.6 to 3 times too large."}, "notes": ["The gradients are for atoms at rest. Vzz is the tensor's principal value of largest size. A coupling is the size of eQVzz/h, for the isotope's tabulated quadrupole moment Q (Stone, IAEA, INDC(NDS)-0833, 2021).", "The gradients are those of the magnetic state, whose order, uneven filling of the orbitals or slight distortion can give a site a gradient or an asymmetry that the structure's symmetry forbids. Where it makes a site's atoms differ, the largest is given. An NQR line leaves out the hyperfine field of that order, which would split it.", "The remaining notes are on the crystal's structure and ground state.", "r²SCAN can give a metal moments that are too large, or that the real one lacks, and can choose the wrong order.", "r²SCAN's large moments on Mn made several metals' volumes over 5% too large in our tests."], "caution": "Some of these results are doubtful; see the notes after them.", "structure": {"cell": {"a": 7.807, "b": 6.319, "c": 6.411, "beta": 127.32}, "sites": [["Mn", "4e", 0.2488, -0.0008, -0.0022], ["As", "4e", 0.3514, 0.6221, 0.1987], ["Se", "4e", 0.1613, 0.1102, 0.3234]], "relaxed_in": "r²SCAN", "starting_structure": "a calculated one from the Alexandria database"}, "values": {"sites": {"Mn": {"Vzz_1e21_V_per_m2": 0.75, "asymmetry": 0.47, "isotope": "55Mn", "quadrupole_coupling_size_MHz": 6.01, "highest_NQR_line_MHz": 1.73}, "As": {"Vzz_1e21_V_per_m2": 29.1, "asymmetry": 0.19, "Vzz_axis": "towards a neighbouring Se", "isotope": "75As", "quadrupole_coupling_size_MHz": 219, "highest_NQR_line_MHz": 110}, "Se": {"Vzz_1e21_V_per_m2": 24.7, "asymmetry": 0.15}}}, "ground_state": {"method": "r²SCAN", "program": "dft", "energy_above_hull_meV_per_atom": 175, "magnetic_order": "ferromagnetic"}, "notes_on_the_results": {"notes": ["By Löwdin's projections, As's p orbital along the axis of Vzz holds 0.87 electrons, and the two across it 1.38 each on average. These counts move charge from anions to cations, so they compare only between sites with like neighbours, and to about 0.03 electron. In our tests such counts followed large changes of a gradient, but not always those of about 10%.", "At Mn and Se, a coarser mesh of k-points may change the gradient by up to a quarter, or by 0.04 × 10²¹ V/m² where it is small.", "The remaining notes are on the crystal's structure and ground state.", "The crystal's relaxation moved far from the starting structure.", "Another structure of this formula, one built by analogy with a form of NiAsSe, in space group P2_13, lies 9 meV per atom below the crystal."]}, "run_times": {"this_property": ["r²SCAN single point with electric field gradients, 2 runs (12 atoms, spin-polarised): 67 s (360 k-points) and 2.0 min (700 k-points) on 16 vCPUs (AMD EPYC).", "r²SCAN single point (12 atoms, 360 k-points, spin-polarised): 84 s on 16 vCPUs (AMD EPYC).", "Together these used 73 vCPU-minutes."]}}